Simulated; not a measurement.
{"formula": "NbOI3", "space_group": "C2", "property": "electronic permittivity and Born charges", "method": {"name": "HSE06 perturbation theory, with the ions held, on the structure from r²SCAN+rVV10", "program": "dft", "known_error": "In our tests of HSE06 on 19 crystals without moments, the electronic permittivity was typically 2% from the measured one, and at worst 35% too low."}, "notes": ["The indices and the reflectance, at normal incidence, hold well below the gap and above the vibrations, and the polarisability is by Clausius and Mossotti's relation. A single permittivity is a mean over directions, and the single index and the reflectance follow from the mean electronic permittivity. The principal indices are listed lowest first, and the birefringence is their spread.", "Tensors have x along a and y in the plane of a and b, and a Born tensor is that of the atom at its site's listed position, with a row for each direction of the field. An element's sites are numbered in the structure's order.", "The structure's stability wasn't tested in HSE06.", "The values leave out spin–orbit coupling."], "caution": "Some of these results are doubtful; see the notes after them.", "values": {"electronic_permittivity": 5.94, "refractive_index": 2.44, "principal_refractive_indices": [2.324, 2.478, 2.503], "birefringence": 0.179, "reflectance_below_the_gap": 0.175, "electronic_polarisability_Å3_per_formula_unit": 23.2, "electronic_permittivity_tensor": [[6.19, 0, -0.06], [0, 5.4, 0], [-0.06, 0, 6.22]], "born_charges_e": [{"site": "Nb", "mean": 5.64, "tensor": [[4.67, 0.19, 0.11], [0.09, 7.4, 0.28], [0.04, 0.78, 4.85]]}, {"site": "O", "mean": -3.0, "tensor": [[-0.73, -0.17, -0.13], [-0.06, -7.13, -0.18], [-0.11, -0.62, -1.14]]}, {"site": "I1", "mean": -0.99, "tensor": [[-1.17, -0.08, -0.26], [-0.01, -0.12, -0.01], [-0.28, 0.01, -1.68]]}, {"site": "I2", "mean": -0.83, "tensor": [[-0.87, 0.09, 0.98], [0.04, -0.06, -0.03], [1.1, -0.15, -1.58]]}, {"site": "I3", "mean": -0.81, "tensor": [[-1.9, 0.14, -0.7], [0.07, -0.09, 0.03], [-0.75, 0.08, -0.44]]}]}, "structure": {"cell": {"a": 14.592, "b": 3.929, "c": 12.611, "beta": 120.01}, "sites": [["Nb", "4c", 0.1238, 0, 0.1963], ["O", "4c", 0.1176, 0.5421, 0.1869], ["I", "4c", 0.1048, 0.0567, 0.9548], ["I", "4c", 0.1082, 0.0491, 0.3974], ["I", "4c", 0.1671, 0.5501, 0.7093]], "relaxed_in": "r²SCAN+rVV10", "starting_structure": "a calculated one from the Materials Project"}, "ground_state": {"method": "r²SCAN+rVV10", "program": "dft", "energy_above_hull_meV_per_atom": 1, "magnetic_order": "none"}, "notes_on_the_results": {"notes": ["Where the gap without exact exchange is narrow or closed, as it is here, HSE06's electronic permittivity can be far off.", "The remaining notes are on the crystal's structure and ground state.", "At its size, the gap in r²SCAN+rVV10 is typically 20 to 40% too narrow, by our tests, and can be under half the real one."]}, "run_times": {"this_property": ["HSE06 single point (10 atoms, 36 k-points): 26 s on 16 vCPUs (AMD EPYC).", "HSE06 DFPT permittivity and Born charges with their ground state (10 atoms, 36 k-points, further k-points of its own for the field's response): 3.3 min on 32 vCPUs (AMD EPYC).", "Together these used 1.9 vCPU-hours."]}}